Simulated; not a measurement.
{"formula": "C6H10INO2", "space_group": "P-1", "property": "effective masses", "method": {"name": "r²SCAN+rVV10 without spin–orbit coupling or phonons, as the bare bands' conductivity masses, averaged over each edge's carriers at 300 K", "program": "The DFT code and BoltzTraP2 26.3.1"}, "notes": ["A carrier's mass is the harmonic mean over directions.", "The distance to the next band is the least at one k-point, among the states within 0.1 eV of the edge.", "Spin–orbit coupling on its heavy atoms can change the masses markedly.", "Values are capped at 50 mₑ. A heavier mass is only rough, and the interpolation's noise can make it far too light.", "Coordinates of k are in the reciprocal axes of the conventional cell.", "The remaining notes are on the crystal's structure and ground state.", "In a crystal of molecules, the gap in r²SCAN+rVV10 was typically 35 to 45% narrower than by G₀W₀ in our tests.", "With spin–orbit coupling a gap in r²SCAN+rVV10 is usually too narrow, so it needn't be nearer the real one than the gap without."], "caution": "Some of these results are doubtful; see the notes after them.", "structure": {"cell": {"a": 5.821, "b": 6.458, "c": 11.766, "alpha": 101.34, "beta": 91.92, "gamma": 114.35}, "sites": [["C", "2i", 0.0135, 0.1669, 0.2937], ["C", "2i", 0.0376, 0.7088, 0.7957], ["C", "2i", 0.0785, 0.9659, 0.2403], ["C", "2i", 0.1268, 0.3164, 0.4951], ["C", "2i", 0.2223, 0.9159, 0.6388], ["C", "2i", 0.2412, 0.8681, 0.8958], ["H", "2i", 0.0775, 0.5656, 0.7499], ["H", "2i", 0.0781, 0.1702, 0.8228], ["H", "2i", 0.1154, 0.8879, 0.3089], ["H", "2i", 0.1872, 0.9937, 0.9506], ["H", "2i", 0.2464, 0.0282, 0.1954], ["H", "2i", 0.2847, 0.7678, 0.9505], ["H", "2i", 0.3223, 0.1055, 0.6567], ["H", "2i", 0.352, 0.8392, 0.6554], ["H", "2i", 0.3947, 0.4172, 0.3841], ["H", "2i", 0.4153, 0.9678, 0.8613], ["O", "2i", 0.123, 0.8304, 0.5164], ["O", "2i", 0.2505, 0.4165, 0.5917], ["N", "2i", 0.205, 0.3314, 0.3899], ["I", "2i", 0.3118, 0.4776, 0.1305]], "relaxed_in": "r²SCAN+rVV10", "starting_structure": "a measured one from the Crystallography Open Database"}, "values": {"electron_mass_mₑ": 4.4, "electron_masses_by_direction_mₑ": {"at 13° from [110]": 1.7, "at 7° from [1−10]": 11, "at 2° from the normal to the ab plane": "over 50"}, "electron_density_of_states_mass_mₑ": 5.2, "effective_density_of_conduction_states_at_300_K_per_cm3": 3e+20, "conduction_bottom_at": "zone-boundary point k = (0.5, −0.5, 0)", "distance_to_the_next_conduction_band_eV": 0.58, "hole_mass_mₑ": 5.1, "hole_masses_by_direction_mₑ": {"at 6° from the normal to the ab plane": 3.1, "at 5° from b": 4.9, "at 5° from the normal to the bc plane": 16}, "hole_density_of_states_mass_mₑ": 6.0, "effective_density_of_valence_states_at_300_K_per_cm3": 3.7e+20, "valence_top_at": "near k = (0.42, −0.53, 0.55)", "distance_to_the_next_valence_band_eV": 0.02}, "ground_state": {"method": "r²SCAN+rVV10", "program": "dft", "energy_above_hull_meV_per_atom": 184, "magnetic_order": "none"}, "notes_on_the_results": {"notes": ["Electrons, whose edge lies at the zone-boundary point k = (0.5, −0.5, 0): 1.74 mₑ at 13° from [110], 10.9 at 7° from [1−10] and 74 at 2° from the normal to the ab plane, with a harmonic mean of 4.41. Their density-of-states mass, with all bands and valleys, is 5.18 mₑ. At the edge's own wavevector, the next band lies 0.65 eV higher. Among the states within 0.1 eV of the edge, that vertical distance falls to about 0.58 eV.", "HSE06 puts the valence top at zone-boundary point k = (0.5, −0.5, 0.5), so the holes' masses may differ from these.", "The remaining notes are on the crystal's structure and ground state.", "Its volume ends 7% smaller than in the measured structure from which it began. The calculation leaves out thermal and zero-point expansion."], "on_the_method": {"known_error": "We have no test on crystals of molecules or on bands as narrow as its electrons' and holes', whose masses depend strongly on the functional, and whose real carriers often hop as small polarons."}}, "run_times": {"this_property": ["r²SCAN+rVV10 single point with band energies, 6 runs (40 atoms, 24 k-points): from 5 s (bands at 1 k-point) to 66 s (bands at 320 k-points) on 16 vCPUs, summing to 2.6 min.", "BoltzTraP2, band interpolation and Boltzmann transport (40 atoms, 6 bands, 604 irreducible k-points): 6 s on 4 vCPUs (Intel Xeon).", "Together these used 42 vCPU-minutes."]}}